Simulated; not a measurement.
{"formula": "FeRh4Zn2Sn", "space_group": "P4/mmm", "property": "magnetocrystalline anisotropy and orbital moments", "method": {"name": "r²SCAN with spin–orbit coupling, in the projected form, by second variation, summed by tetrahedra", "program": "dft", "known_error": "On 20 ferromagnetic metals in our tests, given their measured structures and orders, it had the measured easy direction for 16 and the anisotropy constant within a factor of two for 10, but another order can reverse its sign. r²SCAN has no unique form for spins that can tilt. On 60 random magnets with small cells, in the DFT code but with smearing, older PAW data and coarser k-meshes, the spin–orbit part in its multicollinear form, which we trust less, differed from the projected form's by a median of 21%, and had the other sign for 6. In the projected form, second variation came within 10% of self-consistent runs for 56 of the 58 of those that had both."}, "notes": ["The anisotropy is for 0 K, and includes the dipolar energy. We haven't tested the orbital moments against measurements.", "The remaining notes are on the crystal's structure and ground state.", "r²SCAN puts the magnetic metals Cr, Fe and Co too low in energy beside many of their compounds, so one that has been made can seem unstable, most of all where that element is among its competing phases.", "r²SCAN can give a metal moments that are too large, or that the real one lacks, and can choose the wrong order."], "structure": {"cell": {"a": 4.3, "c": 6.093}, "sites": [["Fe", "1a", 0, 0, 0], ["Rh", "4i", 0, 0.5, 0.2427], ["Zn", "1b", 0, 0, 0.5], ["Zn", "1c", 0.5, 0.5, 0], ["Sn", "1d", 0.5, 0.5, 0.5]], "relaxed_in": "r²SCAN", "starting_structure": "a calculated one from the Open Quantum Materials Database"}, "values": {"anisotropy_constant_MJ_per_m3": -0.3, "anisotropy_energy_meV_per_magnetic_atom": -0.21, "easy_plane_at_right_angles_to": "c", "direction_is_clear_of_the_k_point_error": true, "field_that_turns_it_out_of_the_plane_T": 1.6, "spin_magnetisation_T": 0.47, "orbital_moments_μB": {"spins along c": {"Fe": 0.059, "Rh": 0.014}, "spins along a": {"Fe": 0.057, "Rh": 0.014}}}, "ground_state": {"method": "r²SCAN", "program": "dft", "energy_above_hull_meV_per_atom": 8, "magnetic_order": "ferromagnetic"}, "notes_on_the_results": {"notes": ["Spin–orbit coupling is added to the collinear state by second variation. In r²SCAN the spin moments within atomic spheres are Fe 3.48, Rh 0.33 μB. The magnetic atoms are taken to be those of Fe.", "The spins lie in the plane at right angles to c. Along c they cost 0.210 meV per magnetic atom more, so K = −0.299 MJ/m³, to within about 0.025 from the k-points and how they are summed.", "In meV per magnetic atom, the energy along a less that along c is made of −0.207 from spin–orbit coupling in second variation with smearing, +0.013 from removing the smearing and −0.016 from the dipolar fields between the atoms (without a sample's shape). Half the change in each element's spin–orbit energy is Fe +0.096, Rh −0.281, Zn −0.003, Sn −0.007. That splits what two elements cause together equally between them, and would add up to the first part if second order were exact.", "Orbital moments are means over a site's atoms, projected on orthogonalised (Löwdin) atomic orbitals, in second variation, and positive where parallel to the atom's spin.", "As a magnet it has no easy axis, and so no magnetic hardness.", "The dipolar part is summed over the spin density of the run without spin–orbit coupling. It leaves out each atom's field on itself, taking an atom to be all the points that lie nearest to it.", "In its projected form, r²SCAN sees the spin density only along the direction that is being tested, so a tilt of the spins away from that direction has no exchange field.", "The finest k-mesh has 3,456 points. The directions' energies are summed on it by tetrahedra, which have no smearing but converge more slowly with the k-mesh. The density, the spin and orbital moments and the elements' shares have a Gaussian smearing of 0.1 eV. The PAW data and the cutoff, of 561 eV, are the defaults of the DFT code."]}, "run_times": {"this_property": ["r²SCAN single point (8 atoms, 432 k-points, spin-polarised): 15 s on 4 vCPUs (Intel Xeon).", "NumPy and SciPy, dipolar sum over the spin density: 2 s on 4 vCPUs (Intel Xeon).", "r²SCAN single point with force-theorem magnetic anisotropy, continued from the converged state (8 atoms, 432 k-points, 3,456-point k-mesh for the non-self-consistent bands, spin-polarised): 2.4 min on 4 vCPUs (Intel Xeon).", "Together these used 11 vCPU-minutes."]}}